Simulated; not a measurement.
{"formula": "SrIrIn4", "space_group": "Pmma", "property": "vacancy", "of": {"defect": "In vacancy", "site": ["In", "2f", 0.25, 0.5, 0.0589], "charge": 0}, "method": {"name": "r²SCAN supercell, relaxed in a fixed cell", "program": "dft", "known_error": "In 25 pure metals the vacancy's energy was 0.3 eV from the measured one on average and up to 1.1 eV off; no alloy or metallic compound was checked, and of magnetic compounds only two oxides, whose O vacancies were 0.3 and 0.9 eV too high."}, "notes": ["It is in a supercell of 48 atoms that repeats every 11.6 Å.", "In the compound the chemical potential of In is at most its element's, and wherever it is lower, the vacancy costs less by as much.", "An element's sites are numbered in the order in which the structure lists them.", "The values leave out spin–orbit coupling."], "structure": {"cell": {"a": 8.693, "b": 4.346, "c": 7.695}, "sites": [["Sr", "2e", 0.25, 0, 0.3948], ["Ir", "2e", 0.25, 0, 0.8107], ["In", "2a", 0, 0, 0], ["In", "2f", 0.25, 0.5, 0.0589], ["In", "4j", 0.067, 0.5, 0.6918]], "relaxed_in": "r²SCAN", "starting_structure": "a calculated one from the Materials Project"}, "values": {"formation_energy_with_its_atom_put_in_its_element_eV": 1.39, "the_same_with_no_atom_moved_eV": 1.7, "element_as": "tetragonal In (space group I4/mmm)", "change_of_net_moment_muB": 0.0}, "ground_state": {"method": "r²SCAN", "program": "dft", "energy_above_hull_meV_per_atom": 0, "magnetic_order": "none"}, "notes_on_the_results": {"notes": ["Of the sites that DFT relaxed, the cheapest is In2. The energy with no atom moved is rough, since it adds the gain by relaxing as found on the relaxation's coarser k-points.", "Relaxing moves the nearest atoms: 2 Ir by 0.11 Å outwards; 8 In by between 0.22 Å inwards and 0.10 Å outwards; 2 Sr by 0.03 Å inwards.", "The final run's finer k-points lowered the vacancy's energy by 0.10 eV, which is included. A learned potential (PET-OMat) gave DFT its first guesses, and found no other low minimum by pushing the atoms around this vacancy. Also relaxed: In1, 0.35 eV higher (its largest move is In's 0.25 Å); In3, 0.52 eV higher (its largest move is In's 0.17 Å). That comparison is only on the relaxation's coarser k-points."]}, "run_times": {"this_property": ["The learned potential PET-OMat, relaxations of a supercell with a vacancy (47 atoms, 3 defect positions): 28 s on 16 vCPUs (Intel Xeon).", "r²SCAN relaxation in a fixed cell, 4 runs (16 k-points): from 34 s to 45 s (both of those: 47 atoms, 5 steps) on 16 vCPUs (AMD EPYC), summing to 2.6 min.", "r²SCAN single point, 11 runs: from 14 s (12 atoms, 500 k-points) to 1.8 min (47 atoms, 5×5×5 k-mesh) on 16 vCPUs (AMD EPYC), summing to 8.3 min.", "r²SCAN single point (12 atoms, 64 k-points): 16 s on 4 vCPUs (AMD EPYC).", "Together these used 3.1 vCPU-hours.", "Its runs, timed or not, include those on the perfect crystal, but not any shared ones behind its element's energy."]}}